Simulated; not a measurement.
{"material": "amorphous SrO on InAs", "family": "amorphous insulators on silicon, germanium and other cubic channels", "design": {"channel": "InAs", "host": "Sr", "guest": null, "share": 0.1, "nitrogen": 0}, "what": "one periodic stack of amorphous SrO and InAs(001), with two interfaces", "formula": "In48Sr75As40O87", "method": "A stack is periodic, with two abrupt interfaces on InAs(001), and has no native oxide, interlayer, hydrogen or fixed charge. Both of the channel's faces end in In. The insulator has just enough extra anions to take the electrons of the faces' cut bonds. The insulator was melted and quenched between the faces by the learned potential PET-MAD, with every mass set to 25 u, under restraints that keep the channel whole, its back bonds free of anions, the anions apart and the film unpolarised. Then r²SCAN relaxed it for up to about eight steps at one k-point, with the channel's inner planes held, and lined up the two sides by the potentials at their atoms. The insulator's edges are medians over 6 cells of the glass alone, which PET-MAD quenched and r²SCAN relaxed. They are from PBE0 with 1/ε∞ of exact exchange, in one snapshot of PET-MAD's zero-point and 300 K vibrations. The channel's edges are HSE06's at r²SCAN's lattice, with the valence edge raised as spin–orbit coupling raises r²SCAN's. The code is our DFT code, but for the channel's lattice and spin–orbit shift and the glass's ε∞, which are VASP's.", "check_against_measurements": {"summary": "This method failed its check, against internal photoemission from one group on 12 channels and photoemission from seven groups on silicon. Between channels, a change in the insulator's conduction edge over the channel's valence edge was 0.68 eV off (root mean square), where 0.5 was allowed and predicting no change gives 0.70. A change of insulator was 0.69 eV off for electrons, against 0.64, and 0.87 for holes, against 0.92. Without silica, both were about twice as far off as predicting no change. Against internal photoemission, the conduction edges of insulators other than silica lay 0.5 eV too low on silicon, on average, and 0.5 eV too high on germanium. Barriers for holes were 0.7 eV too high on average, and Al₂O₃'s and HfO₂'s on silicon 0.9 to 2.3 eV too high. Nine of the alloy channels weren't compared, SiGe among them. The channel's gap, which the barrier for electrons subtracts, is unchecked, as are the density, the permittivity and the bonds.", "properties": {}}, "caveats": ["The potential feels no long-range field, and it sets where the ions near the interface end up, and so the interface's dipole. Melting eight pairs again in r²SCAN moved their mean barriers by up to 0.7 eV, and the standard errors leave that out.", "A stack has a gap if r²SCAN gives it over 0.3 eV at its one k-point. The others are averaged in, and the mean is unsound if they are the majority.", "By our own rule, a cell is partly crystallised if its cations' strongest Bragg peak is over half a perfect crystal's. Glassy ones have 0.15 to 0.4 of it, and some lie between.", "The hybrid's gaps of these glasses can miss those of real films by about 2 eV either way. Silica's is 9.9 eV against a measured 8.9 (Afanas'ev and Stesmans, 2000)."], "this_stack": {"electron_barrier_ev": 2.447, "hole_barrier_ev": 1.441, "r2scan_gap_at_one_k_point_ev": 0.011}, "mean_of_all_stacks": {"electron_barrier_ev": 2.475, "hole_barrier_ev": 1.414, "percent_with_a_gap": 90.0}, "partly_crystallised": false, "strongest_bragg_peak_of_the_cations": 0.192, "mean_atom_of_the_channel_faces": {"bonds_to_insulator_anions": 2.062, "bonds_to_insulator_cations": 0.062, "bonds_along_the_face": 0.125, "share_with_under_four_bonds": 0.0}, "largest_force_left_ev_angstrom": 0.308, "quench_ps": 13.8, "structure_from_learned_potential": {"lattice_angstrom": [[12.219, 0.0, 0.0], [0.0, 12.219, 0.0], [0.0, 0.0, 40.569]], "sites_fractional": [["In", 0.0251, 0.0399, 0.3766], ["In", 0.247, 0.2326, 0.3836], ["In", 0.052, 0.5085, 0.388], ["In", 0.2563, 0.7591, 0.3775], ["In", 0.5236, 0.0139, 0.378], ["In", 0.7364, 0.2524, 0.3731], ["In", 0.5142, 0.5149, 0.3771], ["In", 0.7348, 0.7241, 0.3736], ["As", 0.1386, 0.3744, 0.3431], ["As", 0.3782, 0.1224, 0.342], ["As", 0.1281, 0.8856, 0.3416], ["As", 0.3761, 0.6283, 0.3398], ["As", 0.6197, 0.3828, 0.3369], ["As", 0.8796, 0.1375, 0.3389], ["As", 0.6302, 0.8753, 0.3394], ["As", 0.8907, 0.6158, 0.3423], ["In", 0.008, 0.26, 0.3015], ["In", 0.2544, 0.0024, 0.3013], ["In", 0.9982, 0.75, 0.3024], ["In", 0.2519, 0.5013, 0.3017], ["In", 0.4969, 0.2487, 0.3011], ["In", 0.7542, 0.0032, 0.3013], ["In", 0.5021, 0.7522, 0.3011], ["In", 0.758, 0.5074, 0.3013], ["As", 0.125, 0.125, 0.2635], ["As", 0.375, 0.375, 0.2635], ["As", 0.125, 0.625, 0.2635], ["As", 0.375, 0.875, 0.2635], ["As", 0.625, 0.125, 0.2635], ["As", 0.875, 0.375, 0.2635], ["As", 0.625, 0.625, 0.2635], ["As", 0.875, 0.875, 0.2635], ["In", 0.0, 0.0, 0.2259], ["In", 0.25, 0.25, 0.2259], ["In", 0.0, 0.5, 0.2259], ["In", 0.25, 0.75, 0.2259], ["In", 0.5, 0.0, 0.2259], ["In", 0.75, 0.25, 0.2259], ["In", 0.5, 0.5, 0.2259], ["In", 0.75, 0.75, 0.2259], ["As", 0.125, 0.375, 0.1882], ["As", 0.375, 0.125, 0.1882], ["As", 0.125, 0.875, 0.1882], ["As", 0.375, 0.625, 0.1882], ["As", 0.625, 0.375, 0.1882], ["As", 0.875, 0.125, 0.1882], ["As", 0.625, 0.875, 0.1882], ["As", 0.875, 0.625, 0.1882], ["In", 0.0, 0.25, 0.1506], ["In", 0.25, 0.0, 0.1506], ["In", 0.0, 0.75, 0.1506], ["In", 0.25, 0.5, 0.1506], ["In", 0.5, 0.25, 0.1506], ["In", 0.75, 0.0, 0.1506], ["In", 0.5, 0.75, 0.1506], ["In", 0.75, 0.5, 0.1506], ["As", 0.125, 0.125, 0.1129], ["As", 0.375, 0.375, 0.1129], ["As", 0.125, 0.625, 0.1129], ["As", 0.375, 0.875, 0.1129], ["As", 0.625, 0.125, 0.1129], ["As", 0.875, 0.375, 0.1129], ["As", 0.625, 0.625, 0.1129], ["As", 0.875, 0.875, 0.1129], ["In", 0.0006, 0.0019, 0.0758], ["In", 0.2572, 0.2449, 0.0747], ["In", 0.9975, 0.5046, 0.075], ["In", 0.2507, 0.7505, 0.0747], ["In", 0.4992, 0.0008, 0.0744], ["In", 0.7498, 0.2524, 0.0752], ["In", 0.5021, 0.4947, 0.0751], ["In", 0.7474, 0.7554, 0.0758], ["As", 0.1321, 0.3823, 0.0391], ["As", 0.3908, 0.1328, 0.0362], ["As", 0.1307, 0.8852, 0.0384], ["As", 0.3846, 0.6285, 0.0378], ["As", 0.6292, 0.3733, 0.036], ["As", 0.8876, 0.1384, 0.0375], ["As", 0.628, 0.8776, 0.0348], ["As", 0.8819, 0.6435, 0.0387], ["In", 0.0431, 0.2363, 0.9998], ["In", 0.2474, 0.0191, 0.0007], ["In", 0.984, 0.7924, 0.0002], ["In", 0.2802, 0.4824, 0.0022], ["In", 0.5078, 0.2657, 0.9895], ["In", 0.7721, 0.0006, 0.0018], ["In", 0.5517, 0.6989, 1.0], ["In", 0.7253, 0.5449, 0.0052], ["O", 0.0643, 0.6918, 0.7284], ["O", 0.1755, 0.6194, 0.8183], ["Sr", 0.7417, 0.1714, 0.5819], ["Sr", 0.1712, 0.2264, 0.4602], ["Sr", 0.2927, 0.5552, 0.4266], ["Sr", 0.7452, 0.4799, 0.7611], ["O", 0.7364, 0.2704, 0.7806], ["O", 0.2193, 0.2474, 0.5928], ["O", 0.7465, 0.3102, 0.5296], ["O", 0.5838, 0.5008, 0.6506], ["Sr", 0.182, 0.1416, 0.5414], ["Sr", 0.9425, 0.2818, 0.7755], ["O", 0.9297, 0.5386, 0.423], ["Sr", 0.7279, 0.1599, 0.4891], ["O", 0.6442, 0.1263, 0.3932], ["O", 0.877, 0.8855, 0.7766], ["Sr", 0.2832, 0.237, 0.9373], ["O", 0.0142, 0.5301, 0.9056], ["O", 0.8173, 0.4251, 0.8662], ["Sr", 0.4977, 0.9621, 0.965], ["Sr", 0.6058, 0.881, 0.5302], ["Sr", 0.0048, 0.006, 0.4694], ["O", 0.4889, 0.4578, 0.5312], ["Sr", 0.2427, 0.4248, 0.5599], ["Sr", 0.7734, 0.2452, 0.8421], ["Sr", 0.022, 0.2681, 0.6007], ["O", 0.8927, 0.9125, 0.9783], ["O", 0.6492, 0.6516, 0.4835], ["Sr", 0.8653, 0.9869, 0.922], ["O", 0.5682, 0.5902, 0.7265], ["O", 0.1168, 0.3564, 0.8518], ["Sr", 0.2243, 0.383, 0.6393], ["Sr", 0.3153, 0.9518, 0.8983], ["O", 0.8648, 0.2262, 0.6342], ["Sr", 0.0773, 0.4921, 0.721], ["O", 0.2404, 0.3005, 0.5113], ["Sr", 0.7276, 0.6314, 0.8462], ["O", 0.5829, 0.2959, 0.596], ["O", 0.6605, 0.0708, 0.5378], ["O", 0.1318, 0.4176, 0.4298], ["O", 0.9458, 0.4796, 0.7817], ["O", 0.9851, 0.3109, 0.9582], ["Sr", 0.0608, 0.5658, 0.469], ["Sr", 0.4707, 0.6512, 0.5154], ["Sr", 0.9136, 0.7764, 0.7038], ["O", 0.3717, 0.9004, 0.8429], ["O", 0.6243, 0.1881, 0.6633], ["O", 0.719, 0.0834, 0.9604], ["O", 0.8474, 0.7837, 0.5457], ["Sr", 0.5503, 0.9917, 0.845], ["Sr", 0.6055, 0.7774, 0.9067], ["Sr", 0.5331, 0.2679, 0.423], ["O", 0.5873, 0.5765, 0.8921], ["O", 0.3222, 0.1659, 0.7906], ["O", 0.7957, 0.7435, 0.9095], ["Sr", 0.8474, 0.8789, 0.8363], ["Sr", 0.2337, 0.7055, 0.7611], ["O", 0.1008, 0.1647, 0.4028], ["O", 0.9017, 0.5331, 0.5038], ["Sr", 0.2031, 0.4384, 0.799], ["O", 0.0376, 0.7713, 0.4688], ["O", 0.0509, 0.4525, 0.5763], ["O", 0.3804, 0.3713, 0.981], ["O", 0.8133, 0.5579, 0.5862], ["O", 0.4662, 0.4574, 0.4233], ["O", 0.7771, 0.7747, 0.4215], ["Sr", 0.2961, 0.2514, 0.8488], ["Sr", 0.3894, 0.3927, 0.4837], ["O", 0.2277, 0.7358, 0.896], ["Sr", 0.7105, 0.5234, 0.5333], ["O", 0.3695, 0.3832, 0.8973], ["O", 0.8521, 0.6954, 0.6547], ["O", 0.4956, 0.3393, 0.7414], ["O", 0.3905, 0.4065, 0.8182], ["Sr", 0.1605, 0.8, 0.8408], ["Sr", 0.9375, 0.328, 0.5213], ["O", 0.9486, 0.9626, 0.4145], ["Sr", 0.9616, 0.6151, 0.5521], ["O", 0.3293, 0.4997, 0.6074], ["O", 0.8077, 0.965, 0.4827], ["Sr", 0.4718, 0.4843, 0.9372], ["Sr", 0.7638, 0.0559, 0.7693], ["O", 0.7481, 0.3277, 0.4194], ["Sr", 0.5113, 0.5232, 0.5957], ["O", 0.3041, 0.9306, 0.9619], ["Sr", 0.5336, 0.7673, 0.4397], ["O", 0.8766, 0.1568, 0.8899], ["Sr", 0.7073, 0.3568, 0.6388], ["O", 0.0847, 0.2907, 0.7365], ["O", 0.4495, 0.1501, 0.9565], ["Sr", 0.9484, 0.6913, 0.7772], ["Sr", 0.2166, 0.5275, 0.8903], ["Sr", 0.5148, 0.2275, 0.7917], ["O", 0.6082, 0.3349, 0.9501], ["O", 0.9192, 0.7009, 0.8383], ["O", 0.0573, 0.7151, 0.9625], ["Sr", 0.9779, 0.7651, 0.4117], ["O", 0.5809, 0.2137, 0.8551], ["Sr", 0.775, 0.0667, 0.6572], ["Sr", 0.6597, 0.253, 0.7187], ["Sr", 0.4538, 0.7227, 0.8333], ["O", 0.5809, 0.7019, 0.5637], ["O", 0.2359, 0.5348, 0.9558], ["O", 0.6155, 0.5778, 0.8031], ["Sr", 0.0263, 0.5172, 0.9644], ["Sr", 0.2486, 0.8074, 0.4746], ["O", 0.4203, 0.7513, 0.7782], ["O", 0.5244, 0.2171, 0.4792], ["Sr", 0.6166, 0.7361, 0.7617], ["Sr", 0.2947, 0.2804, 0.7337], ["Sr", 0.7142, 0.586, 0.687], ["Sr", 0.0444, 0.0971, 0.8596], ["O", 0.5267, 0.9707, 0.9068], ["Sr", 0.4519, 0.4734, 0.6919], ["O", 0.1396, 0.6505, 0.3989], ["Sr", 0.0299, 0.9993, 0.7679], ["O", 0.9335, 0.1107, 0.8086], ["O", 0.8371, 0.111, 0.7161], ["Sr", 0.9844, 0.5146, 0.8402], ["O", 0.1686, 0.8845, 0.7863], ["O", 0.1638, 0.146, 0.9799], ["O", 0.6203, 0.6265, 0.3974], ["O", 0.0468, 0.4241, 0.6639], ["O", 0.9821, 0.1542, 0.5541], ["O", 0.9954, 0.9186, 0.8764], ["O", 0.822, 0.4824, 0.969], ["O", 0.4473, 0.8506, 0.4934], ["Sr", 0.4566, 0.5128, 0.7704], ["Sr", 0.9397, 0.2771, 0.6896], ["Sr", 0.9926, 0.7359, 0.9038], ["Sr", 0.7771, 0.5416, 0.9151], ["O", 0.6401, 0.8129, 0.845], ["Sr", 0.7512, 0.9701, 0.4237], ["O", 0.2841, 0.5961, 0.4842], ["Sr", 0.948, 0.3077, 0.4239], ["O", 0.2665, 0.4963, 0.7444], ["Sr", 0.8636, 0.9766, 0.5505], ["Sr", 0.5282, 0.4163, 0.8582], ["O", 0.7736, 0.9748, 0.6032], ["Sr", 0.3548, 0.9652, 0.7869], ["Sr", 0.4582, 0.2183, 0.6352], ["Sr", 0.8322, 0.759, 0.486], ["O", 0.3488, 0.3059, 0.6762], ["Sr", 0.7482, 0.7483, 0.5981], ["Sr", 0.2595, 0.7365, 0.9542], ["O", 0.7827, 0.398, 0.7023], ["Sr", 0.4111, 0.0468, 0.4672], ["O", 0.7974, 0.6698, 0.7384], ["Sr", 0.9789, 0.3307, 0.8978], ["O", 0.2266, 0.1244, 0.8894], ["O", 0.5338, 0.9591, 0.4257], ["O", 0.2063, 0.0312, 0.4858], ["O", 0.3371, 0.7606, 0.4217], ["Sr", 0.7866, 0.2853, 0.9696], ["Sr", 0.5904, 0.1646, 0.9147], ["O", 0.4828, 0.7461, 0.9567], ["Sr", 0.9546, 0.5471, 0.6287], ["O", 0.9637, 0.2128, 0.473], ["Sr", 0.7377, 0.5327, 0.4387], ["Sr", 0.551, 0.2708, 0.5382], ["O", 0.5729, 0.0331, 0.7863], ["O", 0.3379, 0.2176, 0.4265]]}, "structure_after_r2scan": {"lattice_angstrom": [[12.219, 0.0, 0.0], [0.0, 12.219, 0.0], [0.0, 0.0, 40.569]], "sites_fractional": [["In", 0.0222, 0.0331, 0.3797], ["In", 0.2252, 0.2671, 0.3909], ["In", 0.0403, 0.503, 0.3829], ["In", 0.2467, 0.7521, 0.3759], ["In", 0.5156, 0.0079, 0.3783], ["In", 0.7289, 0.245, 0.3721], ["In", 0.5112, 0.5054, 0.3768], ["In", 0.7268, 0.7153, 0.3749], ["As", 0.1335, 0.3722, 0.3391], ["As", 0.3685, 0.1302, 0.3458], ["As", 0.1248, 0.8865, 0.3411], ["As", 0.3751, 0.6249, 0.3396], ["As", 0.6161, 0.3777, 0.3354], ["As", 0.8781, 0.1307, 0.3398], ["As", 0.627, 0.8706, 0.3398], ["As", 0.8839, 0.6156, 0.3413], ["In", 0.0026, 0.2532, 0.3013], ["In", 0.2574, 0.0067, 0.303], ["In", 0.9977, 0.7504, 0.303], ["In", 0.2516, 0.5009, 0.3012], ["In", 0.4897, 0.2408, 0.3021], ["In", 0.7517, 0.0003, 0.3022], ["In", 0.4998, 0.75, 0.3014], ["In", 0.7543, 0.5033, 0.3014], ["As", 0.125, 0.125, 0.2635], ["As", 0.375, 0.375, 0.2635], ["As", 0.125, 0.625, 0.2635], ["As", 0.375, 0.875, 0.2635], ["As", 0.625, 0.125, 0.2635], ["As", 0.875, 0.375, 0.2635], ["As", 0.625, 0.625, 0.2635], ["As", 0.875, 0.875, 0.2635], ["In", 0.0, 0.0, 0.2259], ["In", 0.25, 0.25, 0.2259], ["In", 0.0, 0.5, 0.2259], ["In", 0.25, 0.75, 0.2259], ["In", 0.5, 0.0, 0.2259], ["In", 0.75, 0.25, 0.2259], ["In", 0.5, 0.5, 0.2259], ["In", 0.75, 0.75, 0.2259], ["As", 0.125, 0.375, 0.1882], ["As", 0.375, 0.125, 0.1882], ["As", 0.125, 0.875, 0.1882], ["As", 0.375, 0.625, 0.1882], ["As", 0.625, 0.375, 0.1882], ["As", 0.875, 0.125, 0.1882], ["As", 0.625, 0.875, 0.1882], ["As", 0.875, 0.625, 0.1882], ["In", 0.0, 0.25, 0.1506], ["In", 0.25, 0.0, 0.1506], ["In", 0.0, 0.75, 0.1506], ["In", 0.25, 0.5, 0.1506], ["In", 0.5, 0.25, 0.1506], ["In", 0.75, 0.0, 0.1506], ["In", 0.5, 0.75, 0.1506], ["In", 0.75, 0.5, 0.1506], ["As", 0.125, 0.125, 0.1129], ["As", 0.375, 0.375, 0.1129], ["As", 0.125, 0.625, 0.1129], ["As", 0.375, 0.875, 0.1129], ["As", 0.625, 0.125, 0.1129], ["As", 0.875, 0.375, 0.1129], ["As", 0.625, 0.625, 0.1129], ["As", 0.875, 0.875, 0.1129], ["In", 0.0009, 0.9999, 0.0751], ["In", 0.2563, 0.2448, 0.0738], ["In", 0.9975, 0.5028, 0.0748], ["In", 0.2488, 0.7514, 0.0744], ["In", 0.4957, 0.0032, 0.0738], ["In", 0.7483, 0.2528, 0.0744], ["In", 0.501, 0.4948, 0.0751], ["In", 0.7474, 0.7553, 0.0754], ["As", 0.1232, 0.3744, 0.0373], ["As", 0.3848, 0.1298, 0.0336], ["As", 0.1233, 0.8767, 0.0364], ["As", 0.3758, 0.6201, 0.0376], ["As", 0.6183, 0.3682, 0.0343], ["As", 0.8811, 0.1304, 0.0366], ["As", 0.6215, 0.8728, 0.0345], ["As", 0.8796, 0.6398, 0.0381], ["In", 0.0331, 0.2277, 0.9976], ["In", 0.2375, 0.0129, 0.9988], ["In", 0.9768, 0.7819, 0.9969], ["In", 0.2687, 0.4763, 0.0007], ["In", 0.4954, 0.2636, 0.9843], ["In", 0.7647, 0.9918, 1.0], ["In", 0.5396, 0.696, 0.0007], ["In", 0.7245, 0.5383, 0.0049], ["O", 0.0302, 0.6765, 0.7292], ["O", 0.1482, 0.592, 0.8241], ["Sr", 0.6709, 0.1274, 0.5852], ["Sr", 0.1633, 0.1907, 0.4634], ["Sr", 0.28, 0.5473, 0.4248], ["Sr", 0.7292, 0.4494, 0.7622], ["O", 0.7234, 0.2488, 0.7771], ["O", 0.1722, 0.2185, 0.5916], ["O", 0.7172, 0.2474, 0.5374], ["O", 0.5366, 0.4698, 0.6508], ["Sr", 0.1759, 0.0966, 0.5435], ["Sr", 0.9403, 0.2588, 0.7817], ["O", 0.9288, 0.5099, 0.4214], ["Sr", 0.6879, 0.1157, 0.4953], ["O", 0.6404, 0.1166, 0.3922], ["O", 0.8446, 0.858, 0.7688], ["Sr", 0.2663, 0.2235, 0.9334], ["O", 0.0171, 0.5122, 0.8995], ["O", 0.7923, 0.4098, 0.8662], ["Sr", 0.485, 0.9556, 0.9631], ["Sr", 0.5796, 0.828, 0.5282], ["Sr", 0.9783, 0.0112, 0.4791], ["O", 0.4772, 0.4459, 0.5257], ["Sr", 0.2021, 0.3808, 0.5548], ["Sr", 0.7484, 0.2345, 0.8396], ["Sr", 0.9745, 0.2224, 0.5903], ["O", 0.8786, 0.8976, 0.9754], ["O", 0.6186, 0.6662, 0.4865], ["Sr", 0.8944, 0.0122, 0.9252], ["O", 0.5099, 0.5938, 0.7251], ["O", 0.0581, 0.2973, 0.8367], ["Sr", 0.1818, 0.3589, 0.6366], ["Sr", 0.3019, 0.9465, 0.8958], ["O", 0.8295, 0.1997, 0.6305], ["Sr", 0.0463, 0.4737, 0.7213], ["O", 0.2616, 0.2481, 0.5127], ["Sr", 0.6977, 0.6103, 0.8474], ["O", 0.5256, 0.2735, 0.595], ["O", 0.6209, 0.0167, 0.5397], ["O", 0.1394, 0.3974, 0.4197], ["O", 0.928, 0.4615, 0.7797], ["O", 0.9673, 0.2914, 0.955], ["Sr", 0.0431, 0.5414, 0.4704], ["Sr", 0.413, 0.6287, 0.5166], ["Sr", 0.867, 0.7561, 0.7066], ["O", 0.3608, 0.9058, 0.8414], ["O", 0.5927, 0.162, 0.6598], ["O", 0.7189, 0.0814, 0.9588], ["O", 0.8023, 0.7496, 0.5453], ["Sr", 0.5392, 0.9796, 0.8433], ["Sr", 0.5834, 0.7602, 0.9056], ["Sr", 0.5264, 0.2529, 0.4233], ["O", 0.533, 0.5642, 0.8867], ["O", 0.2952, 0.1416, 0.7854], ["O", 0.7523, 0.6734, 0.9066], ["Sr", 0.8219, 0.8683, 0.8325], ["Sr", 0.2037, 0.6841, 0.7627], ["O", 0.0931, 0.1638, 0.4028], ["O", 0.8549, 0.5165, 0.4981], ["Sr", 0.1689, 0.421, 0.7973], ["O", 0.0218, 0.7369, 0.4703], ["O", 0.0057, 0.3983, 0.5589], ["O", 0.3609, 0.3604, 0.9776], ["O", 0.7786, 0.5344, 0.5879], ["O", 0.4516, 0.4438, 0.4206], ["O", 0.7773, 0.7647, 0.4213], ["Sr", 0.2585, 0.2221, 0.8423], ["Sr", 0.3712, 0.3684, 0.4789], ["O", 0.2493, 0.7312, 0.8894], ["Sr", 0.6631, 0.5406, 0.5334], ["O", 0.3307, 0.3714, 0.8938], ["O", 0.7968, 0.675, 0.6568], ["O", 0.4732, 0.3262, 0.7389], ["O", 0.3553, 0.3746, 0.8145], ["Sr", 0.1164, 0.7799, 0.8428], ["Sr", 0.8875, 0.3151, 0.5174], ["O", 0.9461, 0.9594, 0.4185], ["Sr", 0.9204, 0.5782, 0.5522], ["O", 0.2811, 0.4719, 0.5998], ["O", 0.7918, 0.9458, 0.4834], ["Sr", 0.4272, 0.4825, 0.9336], ["Sr", 0.7392, 0.0393, 0.7656], ["O", 0.7401, 0.3233, 0.4174], ["Sr", 0.4677, 0.4929, 0.5957], ["O", 0.2926, 0.9258, 0.9591], ["Sr", 0.5139, 0.7557, 0.4411], ["O", 0.8574, 0.1493, 0.885], ["Sr", 0.6683, 0.3322, 0.6354], ["O", 0.0542, 0.2709, 0.7355], ["O", 0.4415, 0.1447, 0.9517], ["Sr", 0.912, 0.6671, 0.7765], ["Sr", 0.2051, 0.5322, 0.8841], ["Sr", 0.488, 0.2091, 0.7888], ["O", 0.5986, 0.3357, 0.946], ["O", 0.8953, 0.6881, 0.8374], ["O", 0.0396, 0.706, 0.9569], ["Sr", 0.9752, 0.7613, 0.4142], ["O", 0.5598, 0.1989, 0.8526], ["Sr", 0.7462, 0.0412, 0.6566], ["Sr", 0.6354, 0.2366, 0.7147], ["Sr", 0.4106, 0.7172, 0.8411], ["O", 0.5427, 0.6684, 0.5643], ["O", 0.2291, 0.5354, 0.9544], ["O", 0.6009, 0.5416, 0.8004], ["Sr", 0.0161, 0.5055, 0.9587], ["Sr", 0.2192, 0.8047, 0.4734], ["O", 0.3885, 0.7228, 0.7832], ["O", 0.5135, 0.1937, 0.4785], ["Sr", 0.588, 0.7139, 0.7667], ["Sr", 0.2578, 0.2587, 0.7338], ["Sr", 0.6589, 0.5682, 0.6882], ["Sr", 0.0172, 0.0808, 0.8538], ["O", 0.5157, 0.9584, 0.9053], ["Sr", 0.4041, 0.4532, 0.6938], ["O", 0.1278, 0.6426, 0.3948], ["Sr", 0.0046, 0.9637, 0.7644], ["O", 0.904, 0.0674, 0.8048], ["O", 0.8013, 0.0926, 0.7114], ["Sr", 0.9565, 0.4992, 0.8397], ["O", 0.1409, 0.8576, 0.7888], ["O", 0.1457, 0.1306, 0.9758], ["O", 0.6158, 0.6155, 0.3986], ["O", 0.0172, 0.4085, 0.6645], ["O", 0.9777, 0.0866, 0.545], ["O", 0.9628, 0.9005, 0.8772], ["O", 0.8134, 0.4728, 0.9676], ["O", 0.4121, 0.8259, 0.4924], ["Sr", 0.429, 0.4968, 0.7716], ["Sr", 0.9117, 0.2541, 0.6881], ["Sr", 0.9349, 0.7123, 0.9027], ["Sr", 0.7115, 0.4879, 0.9162], ["O", 0.6214, 0.796, 0.8428], ["Sr", 0.7452, 0.9598, 0.4244], ["O", 0.2558, 0.554, 0.4829], ["Sr", 0.9424, 0.2957, 0.4218], ["O", 0.2364, 0.478, 0.744], ["Sr", 0.8296, 0.9437, 0.5521], ["Sr", 0.4876, 0.3935, 0.8561], ["O", 0.74, 0.9385, 0.6046], ["Sr", 0.3341, 0.9437, 0.7858], ["Sr", 0.418, 0.1967, 0.6376], ["Sr", 0.8138, 0.742, 0.4855], ["O", 0.306, 0.2881, 0.676], ["Sr", 0.7104, 0.7264, 0.6014], ["Sr", 0.2428, 0.734, 0.9498], ["O", 0.7524, 0.3831, 0.6927], ["Sr", 0.3996, 0.0274, 0.4698], ["O", 0.7571, 0.6372, 0.7386], ["Sr", 0.9604, 0.315, 0.8942], ["O", 0.1939, 0.1112, 0.8867], ["O", 0.5239, 0.9502, 0.4261], ["O", 0.1896, 0.0039, 0.4848], ["O", 0.3169, 0.7525, 0.4218], ["Sr", 0.7739, 0.2767, 0.9723], ["Sr", 0.5901, 0.1487, 0.9124], ["O", 0.4722, 0.7369, 0.9569], ["Sr", 0.8834, 0.5122, 0.6377], ["O", 0.9635, 0.2114, 0.4721], ["Sr", 0.7393, 0.5149, 0.44], ["Sr", 0.511, 0.2606, 0.5371], ["O", 0.5467, 0.0176, 0.7836], ["O", 0.3263, 0.2209, 0.4294]]}, "definitions": "The barrier for holes is the channel's valence edge less the insulator's, and that for electrons is the insulator's conduction edge less the channel's. By our own rule, the glass's valence edge passes over one filled level for every 20 anions, which in oxides usually puts it 0.2 to 0.7 eV under the highest, and with nitrogen can put it further. Its conduction edge passes over up to as many empty levels that are spread over fewer than ten atoms.", "run_times": ["r²SCAN and HSE06 on the channel's crystal in our DFT code (8 atoms): 52 s on 16 vCPUs (AMD EPYC).", "melt, quench and vibrations of the glass with PET-MAD, 6 runs (100 atoms): 852 to 1,405 s each on 4 vCPUs (AMD EPYC, Intel Xeon).", "r²SCAN relaxation of the glass in our DFT code, 6 runs (100 atoms): 129 to 1,080 s each on 16 vCPUs (AMD EPYC, Intel Xeon).", "levels of the glass in our DFT code, once with HSE06 and twice with dielectric-dependent PBE0, 6 runs (100 atoms): 289 to 394 s each on 16 vCPUs (AMD EPYC, Intel Xeon).", "melt and quench of the insulator on the channel with PET-MAD, 10 runs (250 atoms): 715 to 1,162 s each on 16 vCPUs (AMD EPYC, Intel Xeon).", "r²SCAN relaxation of the stack in our DFT code, 10 runs (250 atoms): 519 to 1,511 s each on 16 vCPUs (Intel Xeon)."]}